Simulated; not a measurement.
{"title": "On β-ZrF₄(100), one Zr atom takes 2 CH₃ in exchange for the surface's halide", "sort": "ligand exchange", "process": "A model of a step in thermal atomic layer etching. Materials and reagents are varied systematically, so this pair needn't be a known or workable etch.", "surface": "β-ZrF₄(100). The reacting atom is one of the top Zr atoms, chosen for its low coordination. It starts with 6 F as neighbours, of which 1 F is terminal.", "notation": "Each energy is that of its equation's right side less the left, so it's negative where energy is released. What isn't in square brackets is a gas.", "series": [{"series": "On fluorides and fluorinated surfaces, a metal atom takes 2 CH₃ in exchange for the surface's halide", "what_changes": "the surface", "here": "β-ZrF₄(100)"}, {"series": "On surfaces of ZrF₄, a metal atom takes 2 CH₃ in exchange for the surface's halide", "what_changes": "the face or the site", "here": "β-ZrF₄(100)"}, {"series": "On β-ZrF₄(100), one Zr atom takes 2 of an anionic ligand in exchange for the surface's halide", "what_changes": "the ligand", "here": "CH₃"}, {"series": "On β-ZrF₄(100), one Zr atom takes one CH₃ after another", "what_changes": "their number", "here": 2}], "method": {"slab": "The slab was cut from the crystal, at r²SCAN+rVV10's lattice, as a stoichiometric and nonpolar one whose ending the learned potential PET-MAD chose. Both its sides were relaxed in r²SCAN+rVV10 before its lowest atoms were held. For this record DFT relaxed all but the 54 held atoms of the slab's 160 (Zr₃₂F₁₂₈), in a periodic cell of 12.59 by 12.59 Å at 75° (1.54 nm²) that is 32.5 Å high.", "dft": "Plane-wave PAW DFT in our DFT code, with a cutoff of 570 eV (around which the plane waves fade out), the Γ point alone, Gaussian smearing of 0.02 eV and a dipole correction. Each gas is one molecule in a box, at the same cutoff. Structures were converged on r²SCAN+rVV10's own forces, to 0.03 eV/Å unless a doubt says otherwise, by our optimiser, in which a learned potential only chooses the next point. Each energy is then a single point with a search for lower electronic states, magnetic ones included. The values in HSE06-D3(BJ), rev-vdW-DF2, RPBE and ωB97M-V are such single points on r²SCAN+rVV10's structures, and not those methods' own minima or saddles. RPBE has no dispersion term, so can put a state that dispersion binds, as it does a large adsorbed molecule, far too high.", "search": "Each changed surface was searched with the potential PET-MAD-S 1.6, learned from r²SCAN without spin, with D3(BJ) added, in 144 to 480 relaxations from random starts, short hot dynamics, ligands placed anew and hops of anions. Only forms in which every ligand is whole and bonded to the reacting atom, and no other metal atom has moved by over 1.6 Å, were counted. Those counts include a deeper search, from new starts and with more moves of anions, for the surface with 2 CH₃ on its Zr atom and 2 F fewer and the surface without its Zr atom and 4 F. The vacancy was also searched without the limit on moves, which gained 0.1 eV at most. Molecules' shapes and spins were searched with the learned potential OrbMol-v2. DFT relaxed the lowest one or few of each, and its own lowest is given. A lower form may exist.", "crystal": "The bulk crystal is ZrF₄ in the space group C2/c, relaxed in r²SCAN+rVV10, with a 3×3×4 mesh of k-points."}, "known_errors": ["This sort missed our check against the temperatures at which chlorosilanes and TiCl₄ begin to etch fluoride powders, which tests only an order. Over 17 cases, the energy of an atom's whole removal from one flat face in r²SCAN+rVV10 put 28 of 38 like pairs (74%) in the measured order, where the mark was 75% and chance gives 50%. Those cases rest on seven slabs, and no other ligand or sort of surface was tested.", "A search with twice the effort and another seed led DFT to a form of one of the changed surfaces over 0.1 eV lower in 11 of 46 repeated cases (by up to 1.33 eV). Those repeats were made without any deeper search. On halides, slabs with 1.5 to 2.1 times the atoms changed 12 cases' energies by 0.076 eV on average (2.1% of their mean size), and by at most 0.22. VASP, on the same structures and where it found the same total moments, changed 26 cases' energies by 0.035 eV on average (1.3% of their mean size), and by at most 0.18. A finer k-mesh changed 24 cases' energies by 0.007 eV on average (0.2% of their mean size), and by at most 0.08.", "With two or more ligands on the atom, one search alone can miss a far lower form. ", "Molecules and crystals passed our check of the changes between like cases, against measured or tabulated enthalpies, which include the vibrations that these energies lack. r²SCAN+rVV10's mean errors, with their shares of the enthalpies' mean size, were 0.17 eV (5%) for 19 sublimations of halides, 0.10 eV (9%) for 13 gaseous dimers and adducts, 0.31 eV (33%) for 9 gas reactions that each exchange two to four F for Cl (half of it from InF₃ alone) and 0.33 eV (35%) for 4 reactions that form gaseous acetylacetonates. In the first two groups its values mostly lie above the enthalpies. On r²SCAN+rVV10's structures the four shares were 4, 8, 50 and 52% in HSE06-D3(BJ); 11, 10, 39 and 46% in rev-vdW-DF2; 43, 42, 41 and 53% in RPBE; 4, 5, 35 and 24% in ωB97M-V.", "Energies are electronic ones, extrapolated to no smearing, with no zero-point, thermal or entropy terms and no spin–orbit coupling. They hold for this slab and coverage, and the slab's size wasn't varied for this case.", "These are differences between minima. No barrier was calculated, nor any decomposition of the ligands, and each gas is the one written molecule, though some would condense or form larger ones."], "values": [{"quantity": "energy to take up the last ligand from its acid", "definition": "[the surface with 1 CH₃ on its Zr atom and 1 F fewer] + CH₄ → [the surface with 2 CH₃ on its Zr atom and 2 F fewer] + HF", "eV": {"r²SCAN+rVV10": 2.62, "HSE06-D3(BJ)": 2.48, "rev-vdW-DF2": 2.54, "RPBE": 2.66, "ωB97M-V": 2.53}, "agreement": "The 4 methods with dispersion agree on the sign, and span 0.14 eV, or 5% of r²SCAN+rVV10's value. RPBE, without dispersion, has the same sign as r²SCAN+rVV10."}, {"quantity": "energy for the atom to leave with its ligands", "definition": "[the surface with 2 CH₃ on its Zr atom and 2 F fewer] → [the surface without its Zr atom and 4 F] + ZrF₂(CH₃)₂", "eV": {"r²SCAN+rVV10": 3.28, "HSE06-D3(BJ)": 2.98, "rev-vdW-DF2": 2.4, "RPBE": 0.23, "ωB97M-V": 3.37}, "agreement": "The 4 methods with dispersion agree on the sign, and span 0.97 eV, or 30% of r²SCAN+rVV10's value. RPBE, without dispersion, has the same sign as r²SCAN+rVV10."}, {"quantity": "energy for the atom to leave as its plain halide", "definition": "[the starting surface] → [the surface without its Zr atom and 4 F] + ZrF₄", "eV": {"r²SCAN+rVV10": 3.45, "HSE06-D3(BJ)": 3.1, "rev-vdW-DF2": 2.56, "RPBE": 0.65, "ωB97M-V": 3.49}, "agreement": "The 4 methods with dispersion agree on the sign, and span 0.93 eV, or 27% of r²SCAN+rVV10's value. RPBE, without dispersion, has the same sign as r²SCAN+rVV10."}, {"quantity": "energy of the whole removal from this site", "definition": "[the starting surface] + 2 CH₄ → [the surface without its Zr atom and 4 F] + ZrF₂(CH₃)₂ + 2 HF", "eV": {"r²SCAN+rVV10": 8.32, "HSE06-D3(BJ)": 7.72, "rev-vdW-DF2": 7.33, "RPBE": 5.4, "ωB97M-V": 8.25}, "agreement": "The 4 methods with dispersion agree on the sign, and span 0.99 eV, or 12% of r²SCAN+rVV10's value. RPBE, without dispersion, has the same sign as r²SCAN+rVV10."}, {"quantity": "energy of the whole removal from the bulk crystal", "definition": "[one Zr atom's share of the bulk crystal] + 2 CH₄ → ZrF₂(CH₃)₂ + 2 HF", "eV": {"r²SCAN+rVV10": 7.46, "HSE06-D3(BJ)": 6.91, "rev-vdW-DF2": 6.66, "RPBE": 5.12, "ωB97M-V": 7.38}, "agreement": "The 4 methods with dispersion agree on the sign, and span 0.80 eV, or 11% of r²SCAN+rVV10's value. RPBE, without dispersion, has the same sign as r²SCAN+rVV10."}, {"quantity": "energy to take up the last ligand from another reagent", "definition": "[the surface with 1 CH₃ on its Zr atom and 1 F fewer] + Al(CH₃)₃ → [the surface with 2 CH₃ on its Zr atom and 2 F fewer] + AlF(CH₃)₂", "eV": {"r²SCAN+rVV10": 0.45, "HSE06-D3(BJ)": 0.44, "rev-vdW-DF2": 0.44, "RPBE": 0.6, "ωB97M-V": 0.41}, "agreement": "The 4 methods with dispersion agree on the sign, and span 0.04 eV, or 9% of r²SCAN+rVV10's value. RPBE, without dispersion, has the same sign as r²SCAN+rVV10."}, {"quantity": "energy of the whole removal from this site by that reagent", "definition": "[the starting surface] + 2 Al(CH₃)₃ → [the surface without its Zr atom and 4 F] + ZrF₂(CH₃)₂ + 2 AlF(CH₃)₂", "eV": {"r²SCAN+rVV10": 3.98, "HSE06-D3(BJ)": 3.64, "rev-vdW-DF2": 3.13, "RPBE": 1.28, "ωB97M-V": 4.02}, "agreement": "The 4 methods with dispersion agree on the sign, and span 0.89 eV, or 22% of r²SCAN+rVV10's value. RPBE, without dispersion, has the same sign as r²SCAN+rVV10."}], "notes": ["In the search for the surface with 1 CH₃ on its Zr atom and 1 F fewer, the learned potential met a form 1.03 eV below its own lowest, in which a ligand broke up or bonded to another atom than a metal's, and which DFT didn't calculate. That potential is unreliable where electrons pass to such a metal: it put a hydride on ZrF₄ 2.2 eV lower with its H moved to an F, which in r²SCAN+rVV10 is 2.7 eV higher.", "In the search for the surface with 2 CH₃ on its Zr atom and 2 F fewer, the learned potential met a form 2.93 eV below its own lowest, in which a ligand broke up or bonded to another atom than a metal's, and which DFT didn't calculate. That potential is unreliable where electrons pass to such a metal: it put a hydride on ZrF₄ 2.2 eV lower with its H moved to an F, which in r²SCAN+rVV10 is 2.7 eV higher.", "With 2 CH₃, a form with a ligand on a neighbouring atom may lie lower."], "states": {"about": "All of these are r²SCAN+rVV10's, unless a key names another method. An atom's number is its place in the cell, and a bonded neighbour is any atom within about 1.3 times the sum of the covalent radii. A slab's gap and edges are those of the whole thin slab at its k-points, surface states and underside included, so they aren't the material's own. Where a molecule has no bound empty level, its LUMO is a state of its box. The dipole is the whole cell's, and is positive where its positive end is on top. Numbers differ from state to state. Positions are those of the reacting atom, its ligands and their bonded neighbours, or of the atoms around a vacancy, with the vacuum along +z.", "each": [{"state": "the starting surface", "formula": "Zr₃₂F₁₂₈", "bonded_neighbours_Å": {"Zr25": "F143 1.87, F133 2.02, F110 2.03, F119 2.04, F124 2.05, F116 2.12"}, "bonds_that_tie_it_to_the_surface_Å": {"Zr25": [2.02, 2.03, 2.04, 2.05, 2.12]}, "bader_charges_e": {"Zr25": 2.88}, "gap_eV": {"r²SCAN+rVV10": 5.56, "HSE06-D3(BJ)": 7.06}, "band_edges_from_the_vacuum_eV": {"r²SCAN+rVV10": {"highest_filled": -10.82, "lowest_empty": -5.26}, "HSE06-D3(BJ)": {"highest_filled": -11.98, "lowest_empty": -4.92}}, "dipole_e_Å": 0.01, "positions_Å": "Zr25 15.18 11.83 17.91; F110 17.09 11.22 18.23; F116 15.98 12.85 16.23; F119 13.26 11.81 17.20; F124 15.23 10.32 16.52; F133 14.82 13.74 18.44; F143 14.66 11.03 19.52"}, {"state": "the surface with 1 CH₃ on its Zr atom and 1 F fewer", "formula": "Zr₃₂CH₃F₁₂₇", "other_starts_relaxed_by_dft_lie_higher_by_eV": [0.21, 0.37, 0.69], "bonded_neighbours_Å": {"Zr25": "F119 2.03, F133 2.03, F124 2.06, F110 2.06, F116 2.15, C160 2.17"}, "bonds_that_tie_it_to_the_surface_Å": {"Zr25": [2.03, 2.03, 2.06, 2.06, 2.15]}, "ligands'_bonds_to_metal_atoms_Å": ["CH₃: C160–Zr25 2.17"], "rise_from_its_starting_place_Å": -0.01, "bader_charges_e": {"Zr25": 2.72, "C160": -0.54, "sum over the ligands": -0.44}, "gap_eV": {"r²SCAN+rVV10": 2.81, "HSE06-D3(BJ)": 3.87}, "dipole_e_Å": 0.2}, {"state": "the surface with 2 CH₃ on its Zr atom and 2 F fewer", "formula": "Zr₃₂C₂H₆F₁₂₆", "other_starts_relaxed_by_dft_lie_higher_by_eV": [0.3, 0.48, 0.6], "bonded_neighbours_Å": {"Zr25": "F124 2.15, F119 2.16, F110 2.22, F143 2.26, F116 2.30, C163 2.19, C159 2.23"}, "bonds_that_tie_it_to_the_surface_Å": {"Zr25": [2.15, 2.16, 2.22, 2.26, 2.3]}, "ligands'_bonds_to_metal_atoms_Å": ["CH₃: C159–Zr25 2.23", "CH₃: C163–Zr25 2.19"], "rise_from_its_starting_place_Å": 0.15, "bader_charges_e": {"Zr25": 2.59, "C159": -0.47, "C163": -0.53, "sum over the ligands": -0.97}, "gap_eV": {"r²SCAN+rVV10": 2.35, "HSE06-D3(BJ)": 3.37}, "band_edges_from_the_vacuum_eV": {"r²SCAN+rVV10": {"highest_filled": -7.33, "lowest_empty": -4.98}, "HSE06-D3(BJ)": {"highest_filled": -7.99, "lowest_empty": -4.63}}, "dipole_e_Å": 0.25, "positions_Å": "Zr25 15.21 11.82 18.06; F110 16.88 10.42 18.47; F116 15.93 12.96 16.20; F119 13.25 11.68 17.17; F124 15.35 10.40 16.45; F143 14.06 13.75 18.25; C159 16.64 13.22 19.04; H160 16.79 14.19 18.56; H161 16.20 13.43 20.03; H162 17.63 12.79 19.23; C163 14.31 10.86 19.81; H164 15.04 10.81 20.63; H165 13.42 11.37 20.18; H166 14.01 9.83 19.57"}, {"state": "CH₄", "formula": "CH₄", "bonded_neighbours_Å": {"H1": "C2 1.09"}, "bader_charges_e": {"H1": -0.01, "C2": 0.02}}, {"state": "HF", "formula": "HF", "bonded_neighbours_Å": {"H1": "F2 0.92"}, "bader_charges_e": {"H1": 0.72, "F2": -0.72}}, {"state": "the surface without its Zr atom and 4 F", "formula": "Zr₃₁F₁₂₄", "other_starts_relaxed_by_dft_lie_higher_by_eV": [0.0, 0.06, 0.11, 0.2], "bonded_neighbours_Å": {"F121": "Zr27 1.91", "F129": "Zr24 1.89", "F109": "Zr21 1.89", "Zr24": "F139 1.89, F129 1.89, F114 2.02, F115 2.12, F140 2.15, F120 2.17", "Zr21": "F109 1.89, F137 1.89, F138 2.05, F110 2.08, F112 2.13, F124 2.15", "Zr23": "F144 1.86, F111 2.04, F113 2.07, F116 2.07, F132 2.08, F123 2.09", "Zr26": "F89 2.03, F69 2.04, F120 2.05, F91 2.05, F67 2.09, F131 2.10, F128 2.11", "F116": "Zr23 2.07, Zr7 2.21"}, "gap_eV": {"r²SCAN+rVV10": 5.34, "HSE06-D3(BJ)": 6.87}, "dipole_e_Å": -0.05, "positions_Å": "Zr21 18.72 9.60 18.00; Zr23 11.12 11.19 16.97; Zr24 13.94 15.61 17.89; Zr26 16.74 14.57 15.05; F109 17.22 10.01 19.06; F116 12.07 10.85 15.17; F121 15.20 10.43 16.27; F129 13.27 13.93 18.42"}, {"state": "ZrF₂(CH₃)₂", "formula": "ZrC₂H₆F₂", "bonded_neighbours_Å": {"Zr1": "F3 1.91, F2 1.91, C4 2.21, C8 2.21"}, "bader_charges_e": {"Zr1": 2.47, "F2": -0.7, "F3": -0.7, "C4": -0.53, "C8": -0.53}, "homo_lumo_gap_eV": {"r²SCAN+rVV10": 4.85, "HSE06-D3(BJ)": 5.86}, "positions_Å": "Zr1 8.33 8.70 8.25; F2 7.22 9.67 7.05; F3 9.02 9.70 9.71; C4 10.02 7.83 7.11; H5 10.71 8.59 6.74; H6 10.60 7.15 7.75; H7 9.66 7.26 6.25; C8 7.19 6.97 9.04; H9 7.81 6.39 9.74; H10 6.28 7.27 9.57; H11 6.90 6.30 8.23"}, {"state": "ZrF₄", "formula": "ZrF₄", "bonded_neighbours_Å": {"Zr1": "F5 1.90, F3 1.90, F2 1.90, F4 1.90"}, "bader_charges_e": {"Zr1": 2.75, "F5": -0.69}}, {"state": "Al(CH₃)₃", "formula": "AlC₃H₉", "bonded_neighbours_Å": {"Al1": "C2 1.95, C10 1.95, C6 1.95"}, "bader_charges_e": {"Al1": 2.35, "C10": -0.75}}, {"state": "AlF(CH₃)₂", "formula": "AlC₂H₆F", "bonded_neighbours_Å": {"Al1": "F2 1.66, C3 1.94, C7 1.94"}, "bader_charges_e": {"Al1": 2.41, "F2": -0.89, "C7": -0.77}}]}, "run_times": ["r²SCAN+rVV10 relaxation in our DFT code, with the learned potential PET-MAD choosing the steps, 19 runs (155 to 166 atoms): 52 to 306 s each on 16 vCPUs (AMD EPYC).", "r²SCAN+rVV10 single point in our DFT code, with a search for lower electronic states, 19 runs (155 to 166 atoms): 105 to 566 s each on 16 vCPUs (AMD EPYC, Intel Xeon).", "search for low forms with the learned potential PET-MAD and D3(BJ), 4 runs (155 to 166 atoms): 1,790 to 3,396 s each on 16 vCPUs (AMD EPYC, Intel Xeon).", "search for low forms with the learned potential PET-MAD and D3(BJ), 4 runs (155 to 166 atoms): 2,880 to 3,748 s each on 32 vCPUs (AMD EPYC).", "rev-vdW-DF2 single point in our DFT code, with a search for lower electronic states, 5 runs (155 to 166 atoms): 51 to 304 s each on 16 vCPUs (AMD EPYC, Intel Xeon).", "RPBE single point in our DFT code, with a search for lower electronic states, 5 runs (155 to 166 atoms): 42 to 117 s each on 16 vCPUs (AMD EPYC).", "HSE06-D3(BJ) single point in our DFT code, with a search for lower electronic states, 4 runs (155 to 166 atoms): 21 to 35 s each on one H200.", "ωB97M-V single point in our DFT code, with a search for lower electronic states, 3 runs (160 to 166 atoms): 59 to 72 s each on one H200.", "search for a molecule's low forms with the learned potential OrbMol-v2, 6 runs (2 to 13 atoms): 12 to 21 s each on 8 vCPUs (AMD EPYC, Intel Xeon).", "r²SCAN+rVV10 relaxation of a molecule in our DFT code, with the learned potential OrbMol-v2 choosing the steps, 6 runs (2 to 13 atoms): 12 to 46 s each on 16 vCPUs (AMD EPYC).", "r²SCAN+rVV10 single point of a molecule in our DFT code, with a search for lower electronic states, 6 runs (2 to 13 atoms): 32 to 101 s each on 8 vCPUs (AMD EPYC).", "rev-vdW-DF2 single point of a molecule in our DFT code, with a search for lower electronic states, 6 runs (2 to 13 atoms): 18 to 47 s each on 8 vCPUs (AMD EPYC).", "RPBE single point of a molecule in our DFT code, with a search for lower electronic states, 6 runs (2 to 13 atoms): 9 to 28 s each on 8 vCPUs (AMD EPYC).", "HSE06-D3(BJ) single point of a molecule in our DFT code, with a search for lower electronic states, 4 runs (2 to 13 atoms): 19 to 41 s each on 8 vCPUs (AMD EPYC).", "ωB97M-V single point of a molecule in our DFT code, with a search for lower electronic states, 2 runs (2 to 5 atoms): 66 to 72 s each on 8 vCPUs (AMD EPYC).", "HSE06-D3(BJ) single point in our DFT code, with a search for lower electronic states (155 atoms): 22 s on one H100.", "ωB97M-V single point in our DFT code, with a search for lower electronic states, 2 runs (155 atoms): 62 to 63 s each on one H100.", "HSE06-D3(BJ) single point of a molecule in our DFT code, with a search for lower electronic states, 2 runs (5 to 11 atoms): 12 to 14 s each on one H200.", "ωB97M-V single point of a molecule in our DFT code, with a search for lower electronic states (11 atoms): 16 s on one H100.", "ωB97M-V single point of a molecule in our DFT code, with a search for lower electronic states, 3 runs (5 to 13 atoms): 14 to 19 s each on one H200.", "a run of our DFT code that needed more memory, 2 runs (10 to 13 atoms): 31 to 49 s each on 8 vCPUs (AMD EPYC).", "r²SCAN+rVV10 single point of the bulk crystal in our DFT code, with a search for lower electronic states (30 atoms): 18 s on 16 vCPUs (AMD EPYC).", "rev-vdW-DF2 single point of the bulk crystal in our DFT code, with a search for lower electronic states (30 atoms): 11 s on 16 vCPUs (AMD EPYC).", "RPBE single point of the bulk crystal in our DFT code, with a search for lower electronic states (30 atoms): 10 s on 16 vCPUs (AMD EPYC).", "HSE06-D3(BJ) single point of the bulk crystal in our DFT code, with a search for lower electronic states (30 atoms): 23 s on one H200.", "ωB97M-V single point of the bulk crystal in our DFT code, with a search for lower electronic states (30 atoms): 36 s on one H200."]}